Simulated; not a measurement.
{"property": "core-level binding energies and their shifts (XPS)", "surface": "Ru(0001), with a quarter layer of O in hcp hollows (2×2)", "species": "TiBr4 (titanium tetrabromide), after a reaction on the surface. It is split into Br3Ti (bonded to the surface's O and Ru) and Br (bonded to the surface's Ru). Within the adsorbate 1 Br–Ti bond opened. Within the slab 2 Ru–O bonds opened.", "structure_from": "r²SCAN+rVV10 in our DFT code relaxed it, after a search with a learned potential. That search was for the whole adsorbate and met this product on the way, so other products may lie lower, and the barrier to it wasn't calculated. In that functional it lies at -3.64 eV from the clean slab and the free adsorbate.", "series": ["Core levels of the products of the adsorption of compounds of Ti on Ru(0001), with a quarter layer of O in hcp hollows (2×2), changing the ligands", "Core levels of the products of the adsorption of the compounds MBr4 on Ru(0001), with a quarter layer of O in hcp hollows (2×2), changing the central atom M", "Core levels of the products of the adsorption of TiBr4 on the metals, nitrides and oxides that meet in selective deposition, changing the surface", "Core levels of the products of the adsorption of TiBr4 on Ru(0001), changing how the surface is ended"], "slab": "The slab was cut from the bulk crystal, with 4 atomic layers. The lowest 2 are held at the bulk's places. Here its cell has 64 Ru, 4 O, Ti and 4 Br in all, on 1.01 nm², which makes 0.99 of the added species per nm².", "definition": "A binding energy is the energy that takes one electron out of that atom's core shell, with the other electrons relaxed and the nuclei held, as in the main line of an X-ray photoelectron spectrum (XPS). It counts from the Fermi level. For a shift from a gas, the clean face's work function is added. A shift is this line less the other, so that a positive one is a higher binding energy. Its initial-state part is the change in the depth of the shell's Kohn–Sham level without a hole, and its final-state part is the rest, which is negative where the hole is better screened. Satellites, multiplets and vibrations are left out.", "method": "Plane-wave PAW DFT in VASP 6.6.1, in r²SCAN, RPBE and PBEsol, all on that one structure, with a cutoff of 450 eV, real-space projectors, Gaussian smearing of 0.15 eV, a shifted 3×3 mesh, and the Coulomb kernel cut off across the vacuum. The PAW files are Ru, O, Ti_sv and Br_GW. Each energy is the difference of two self-consistent total energies, with and without the hole (ΔSCF). The hole is spherical and has no spin, and the rest of the core is frozen. The runs have no spin. The electron goes to the Fermi level. Our own classical correction, for a charge and its mirror image with the calculated dipole, takes out the repulsion of the hole's periodic images. Charges are Bader's, from critic2, and count the hole's own. They're only a rough guide to a shift, since a hole makes its atom's basin swell, and the border between two atoms of one element moves easily. So a species' gain of Bader electrons overstates what the hole draws from the slab, most of all where its atom is bonded to the surface. A bond here is a distance within about 0.4 Å of the sum of two covalent radii.", "scale": "The calculation gives only differences, so each functional is made to match one measured line of each element, which no shift depends on: Ti 2p3/2 at 453.8 eV from the Fermi level in titanium (as given by the X-Ray Data Booklet); Br 3d5/2 at 77.36 eV in HBr gas (as given by Beach, 1985); Ru 3d5/2 at 280 eV from the Fermi level in ruthenium (as given by the X-Ray Data Booklet); O 1s at 539.9 eV in H2O gas (as given by Ozaki et al., 2016).", "known_errors": "Our lab check was on faces of metals, clean and with atoms or small molecules. r²SCAN missed 19 measured shifts of the substrate's own top atoms by 0.07 eV on average, or 20% of their mean size (RPBE by 0.06 eV and PBEsol by 0.06 eV), and by 0.1 at most, and had the right sign in 15 of the 15 of 0.2 eV or more. It missed 34 binding energies by 0.20 eV on average, or 0.05% (RPBE by 0.26 eV and PBEsol by 0.27 eV), and by 0.7 at most. In a change of those from one species or surface to another it missed by 0.29 eV, or 23% of the changes' mean size. That met our own marks. It had no case like this one, with such a species on this sort of substrate, so these values' errors may be larger. A transition metal's own line in a compound is less sure: r²SCAN missed 6 measured shifts of Ti, Cr, Fe and Co between gases by 0.45 eV on average, or 18% (HSE06 by 0.30 eV). The scale of Ti is set in a metallic crystal, and carries over to other materials less well. On such scales r²SCAN's binding energies of gases were off from measurements by -0.1 to +0.1 eV for Sn, -1.2 to -0.3 eV for Ti, -1.1 to -0.3 eV for Cr, +0.3 to +0.4 eV for Fe and +0.2 to +0.9 eV for Co (at most 0.3%), and no other element was tested. A distance between such a line and another element's has that error too, and shifts between like compounds should be surer. On the molecules by which we chose the PAW files, r²SCAN's shifts differed on average from those of all-electron PySCF, whose whole core relaxes, by 0.09 eV for Ti (3%; 3 molecules; 0.10 eV in the final-state part alone), 0.08 eV for Br (3%; 4 molecules; 0.01 eV in the final-state part alone), 0.34 eV for Ru (5%; 3 molecules; 0.07 eV in the final-state part alone) and 0.03 eV for O (2%; 8 molecules; 0.05 eV in the final-state part alone). In tests on Al, Cu or Ru, a line moved by 0.02 eV on average and 0.07 at most with the holes twice as far apart, at the same coverage (6 holes, in PBEsol); by 0.01 eV on average and 0.02 at most with a finer k-mesh (6 holes, in PBEsol); by 0.04 eV on average and 0.14 at most with a cutoff of 600 eV and exact projectors (6 holes, in r²SCAN). At the top of a tall species the holes' distance moved one by 0.11 eV. No thicker slab of a metal was tested. No shift of a surface species from a free molecule was checked against measurements, and such a one also has the error of the face's vacuum level. The lines are for this coverage, and include the field of the species in the other cells. In three PBEsol tests outside metals, a quarter of the coverage moved a line by 0.14 to 0.37 eV, or 14 to 27% of the species' change to the vacuum level. A line also depends on its structure: bonds 0.02 Å shorter moved one molecule's Hf 4f by 0.22 eV.", "substrate": {"about": "Its own lines are of a hole in a supercell of 96 atoms of the bulk crystal, at the slab's calculated lattice. The scales' crystals have lattices of their own, so even a pure metal's line can differ a little from the one that sets its scale.", "binding_energy_eV": {"Ru 3d5/2": {"r²SCAN": 279.99, "RPBE": 280.0, "PBEsol": 279.99}}, "clean_face's_work_function_eV": {"r²SCAN": 5.21, "RPBE": 5.02, "PBEsol": 5.3}, "work_function_with_the_species_in_r²SCAN_eV": 5.49}, "lines": [{"line": "Ti 2p3/2", "atom": "Ti1", "which_is": "Ti in Br3Ti, bonded to 3 Br, and to O and 2 Ru of the surface", "atoms_like_it_with_itself": 1, "bond_lengths_ang": {"Br": [2.39, 2.45, 2.75], "surface O": [1.71], "surface Ru": [2.76, 3.25]}, "height_over_the_clean_face's_outermost_heavy_atom_ang": 1.3, "doubt": "So cases with and without spin compare poorly.", "binding_energy_eV": {"RPBE": 455.05, "PBEsol": 455.01}, "shifts": [{"from": "free TiBr4's Ti bonded to 4 Br", "eV": {"RPBE": -3.67, "PBEsol": -3.45}, "initial-state_part_in_r²SCAN_eV": -1.0, "final-state_part_in_r²SCAN_eV": -2.77}], "in_r²SCAN": {"bader_charge_without_and_with_the_hole_e": [1.82, 1.47], "species'_gain_of_bader_electrons_with_the_hole": 1.2, "correction_for_the_hole's_images_already_included_eV": 0.0}}, {"line": "Br 3d5/2", "atom": "Br2", "which_is": "Br, bonded to 3 Ru of the surface", "atoms_like_it_with_itself": 1, "bond_lengths_ang": {"surface Ru": [2.58, 2.6, 2.65]}, "height_over_the_clean_face's_outermost_heavy_atom_ang": 1.0, "binding_energy_eV": {"r²SCAN": 69.14, "RPBE": 69.25, "PBEsol": 69.27}, "shifts": [{"from": "free TiBr4's Br bonded to Ti", "eV": {"r²SCAN": -1.7, "RPBE": -1.68, "PBEsol": -1.48}, "initial-state_part_in_r²SCAN_eV": 0.92, "final-state_part_in_r²SCAN_eV": -2.62}], "in_r²SCAN": {"bader_charge_without_and_with_the_hole_e": [-0.31, 0.07], "species'_gain_of_bader_electrons_with_the_hole": 0.69, "correction_for_the_hole's_images_already_included_eV": 0.0}}, {"line": "Br 3d5/2", "atom": "Br3", "which_is": "Br in Br3Ti, bonded to Ti, and to 3 Ru of the surface", "atoms_like_it_with_itself": 1, "bond_lengths_ang": {"Ti": [2.75], "surface Ru": [2.6, 2.61, 2.83]}, "height_over_the_clean_face's_outermost_heavy_atom_ang": 1.0, "binding_energy_eV": {"r²SCAN": 69.41, "RPBE": 69.49, "PBEsol": 69.5}, "shifts": [{"from": "free TiBr4's Br bonded to Ti", "eV": {"r²SCAN": -1.43, "RPBE": -1.44, "PBEsol": -1.24}, "initial-state_part_in_r²SCAN_eV": 1.18, "final-state_part_in_r²SCAN_eV": -2.61}], "in_r²SCAN": {"bader_charge_without_and_with_the_hole_e": [-0.4, 0.01], "species'_gain_of_bader_electrons_with_the_hole": 0.7, "correction_for_the_hole's_images_already_included_eV": 0.0}}, {"line": "Br 3d5/2", "atom": "Br4", "which_is": "Br in Br3Ti, bonded to Ti, and to Ru of the surface", "atoms_like_it_with_itself": 1, "bond_lengths_ang": {"Ti": [2.45], "surface Ru": [2.59]}, "height_over_the_clean_face's_outermost_heavy_atom_ang": 1.4, "binding_energy_eV": {"r²SCAN": 68.97, "RPBE": 69.05, "PBEsol": 69.05}, "shifts": [{"from": "free TiBr4's Br bonded to Ti", "eV": {"r²SCAN": -1.86, "RPBE": -1.87, "PBEsol": -1.7}, "initial-state_part_in_r²SCAN_eV": 0.35, "final-state_part_in_r²SCAN_eV": -2.21}], "in_r²SCAN": {"bader_charge_without_and_with_the_hole_e": [-0.45, 0.04], "species'_gain_of_bader_electrons_with_the_hole": 0.64, "correction_for_the_hole's_images_already_included_eV": -0.01}}, {"line": "Br 3d5/2", "atom": "Br5", "which_is": "Br in Br3Ti, bonded to Ti", "atoms_like_it_with_itself": 1, "bond_lengths_ang": {"Ti": [2.39]}, "height_over_the_clean_face's_outermost_heavy_atom_ang": 3.6, "binding_energy_eV": {"r²SCAN": 68.2, "RPBE": 68.32, "PBEsol": 68.3}, "shifts": [{"from": "free TiBr4's Br bonded to Ti", "eV": {"r²SCAN": -2.63, "RPBE": -2.61, "PBEsol": -2.44}, "initial-state_part_in_r²SCAN_eV": -0.85, "final-state_part_in_r²SCAN_eV": -1.78}], "in_r²SCAN": {"bader_charge_without_and_with_the_hole_e": [-0.54, 0.04], "species'_gain_of_bader_electrons_with_the_hole": 0.77, "correction_for_the_hole's_images_already_included_eV": -0.16}}, {"line": "Ru 3d5/2", "atom": "Ru6", "which_is": "surface Ru bonded to 9 Ru, and to Br and Ti of the species", "atoms_like_it_with_itself": 2, "bond_lengths_ang": {"Ru": "2.59 to 2.72", "species Br": [2.59], "species Ti": [3.25]}, "height_over_the_clean_face's_outermost_heavy_atom_ang": -1.2, "binding_energy_eV": {"r²SCAN": 279.69, "RPBE": 279.72, "PBEsol": 279.74}, "shifts": [{"from": "the substrate's own line", "eV": {"r²SCAN": -0.31, "RPBE": -0.28, "PBEsol": -0.25}, "initial-state_part_in_r²SCAN_eV": -0.26, "final-state_part_in_r²SCAN_eV": -0.05}], "in_r²SCAN": {"bader_charge_without_and_with_the_hole_e": [0.05, -0.23], "correction_for_the_hole's_images_already_included_eV": 0.0}}, {"line": "O 1s", "atom": "O7", "which_is": "surface O bonded to Ru, and to Ti of the species", "atoms_like_it_with_itself": 1, "bond_lengths_ang": {"Ru": [2.04], "species Ti": [1.71]}, "height_over_the_clean_face's_outermost_heavy_atom_ang": 0.8, "binding_energy_eV": {"r²SCAN": 529.7, "RPBE": 529.74, "PBEsol": 529.93}, "in_r²SCAN": {"bader_charge_without_and_with_the_hole_e": [-0.94, -0.66], "correction_for_the_hole's_images_already_included_eV": -0.01}}, {"line": "Ru 3d5/2", "atom": "Ru8", "which_is": "surface Ru bonded to O and 9 Ru, and to Br of the species", "atoms_like_it_with_itself": 3, "bond_lengths_ang": {"O": [2.0], "Ru": "2.59 to 2.82", "species Br": [2.6]}, "height_over_the_clean_face's_outermost_heavy_atom_ang": -1.1, "binding_energy_eV": {"r²SCAN": 280.19, "RPBE": 280.18, "PBEsol": 280.18}, "shifts": [{"from": "the substrate's own line", "eV": {"r²SCAN": 0.19, "RPBE": 0.18, "PBEsol": 0.19}, "initial-state_part_in_r²SCAN_eV": 0.24, "final-state_part_in_r²SCAN_eV": -0.05}], "in_r²SCAN": {"bader_charge_without_and_with_the_hole_e": [0.31, -0.01], "range_of_the_like_atoms'_initial-state_shifts_from_this_one_eV": [-0.17, 0.01], "correction_for_the_hole's_images_already_included_eV": 0.0}}, {"line": "Ru 3d5/2", "atom": "Ru9", "which_is": "surface Ru bonded to 9 Ru, and to Br of the species", "atoms_like_it_with_itself": 2, "bond_lengths_ang": {"Ru": "2.56 to 2.73", "species Br": [2.6]}, "height_over_the_clean_face's_outermost_heavy_atom_ang": -1.2, "binding_energy_eV": {"r²SCAN": 279.57, "RPBE": 279.6, "PBEsol": 279.62}, "shifts": [{"from": "the substrate's own line", "eV": {"r²SCAN": -0.43, "RPBE": -0.4, "PBEsol": -0.37}, "initial-state_part_in_r²SCAN_eV": -0.38, "final-state_part_in_r²SCAN_eV": -0.05}], "in_r²SCAN": {"bader_charge_without_and_with_the_hole_e": [0.06, -0.23], "range_of_the_like_atoms'_initial-state_shifts_from_this_one_eV": [0.0, 0.25], "correction_for_the_hole's_images_already_included_eV": 0.0}}], "agreement_of_the_functionals": {"shifts_whose_sign_they_agree_on": 8, "shifts_whose_sign_they_disagree_on": 0, "their_mean_span": "0.15 eV, or 10% of the shifts' mean size"}, "clean_face's_top_atoms'_binding_energies_in_r²SCAN_eV": ["O bonded to 3 Ru, 0.0 Å deep: 530.12", "Ru bonded to O and 9 Ru, 1.1 Å deep: 280.10", "Ru bonded to 9 Ru, 1.2 Å deep: 279.49", "Ru bonded to 12 Ru, 3.2 Å deep: 280.20"], "structure": {"about": "In Å, with z along the outward normal. The atoms with lines are numbered, and the rest of the species and the slab's nearest atoms follow.", "cell_ang": [[10.788, 0.0, 0.0], [-5.394, 9.343, 0.0], [0.0, 0.0, 22.0]], "atoms": ["Ti1 0.00 0.00 0.00", "Br2 3.41 -1.89 -0.31", "Br3 -0.24 -2.72 -0.25", "Br4 -2.10 1.27 0.15", "Br5 0.44 -0.44 2.31", "Ru6 -1.86 1.09 -2.42", "O7 1.18 1.15 -0.43", "Ru8 4.81 -1.25 -2.40", "Ru9 0.79 -3.54 -2.50", "O 6.26 -0.43 -1.28", "Ru 0.85 1.15 -2.45", "Ru 0.82 -5.15 -4.49", "Ru -0.56 -2.79 -4.54", "Ru 2.18 -2.80 -4.52", "Ru 2.20 -1.25 -2.50", "Ru -1.87 -0.47 -4.49", "Ru 4.84 -2.78 -4.49", "Ru -3.24 1.89 -4.49", "Ru -0.52 1.89 -4.50", "Ru 3.53 -0.47 -4.52", "Ru -0.57 -1.26 -2.39", "Ru 3.51 -3.51 -2.40", "Ru 6.22 -0.46 -4.53", "Ru -3.17 -1.28 -2.43", "Ru -1.91 -3.50 -2.39", "Ru 3.49 1.11 -2.50", "Ru -4.58 1.20 -2.41", "Ru -3.31 3.39 -2.41", "Ru -0.45 3.41 -2.43", "Ru 6.22 -3.58 -2.50", "Ru -0.45 -5.97 -2.41", "Ru 2.08 3.41 -2.44", "O 3.50 4.14 -1.29"]}, "run_times": ["the ground state of a slab in VASP, in PBEsol and then RPBE and then r²SCAN (73 atoms): 1,670 s on 16 vCPUs (AMD EPYC).", "a core hole of a slab in VASP, in PBEsol and then RPBE and then r²SCAN, 9 runs (73 atoms): 1,235 to 2,846 s each on 16 vCPUs (AMD EPYC, Intel Xeon)."]}